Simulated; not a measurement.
{"title": "First ligand exchange, on hydroxylated monoclinic HfO₂(-111), with 2.3 terminal OH and 2.3 bridging OH per nm²: SiH₃Cl binds at O–H and loses Cl as HCl", "sort": "first ligand exchange", "process": "Steps of this sort occur in a precursor's half-cycle of atomic layer deposition. These molecules and this surface are one of many combinations that were calculated for comparison, and need not be a working process.", "equation": "O–H* + SiH₃Cl → O–SiH₃* + HCl", "notation": "A star marks what is bound to the surface.", "surface": "hydroxylated monoclinic HfO₂(-111), with 2.3 terminal OH and 2.3 bridging OH per nm²", "molecules": ["SiH₃Cl, chlorosilane", "HCl, hydrogen chloride"], "series": [{"series": "on several surfaces: SiH₃Cl binds at X–H and loses Cl as HCl", "what_changes": "the surface", "here": "hydroxylated monoclinic HfO₂(-111), with 2.3 terminal OH and 2.3 bridging OH per nm²"}, {"series": "on hydroxylated monoclinic HfO₂(-111), with 2.3 terminal OH and 2.3 bridging OH per nm²: SiH₃L binds at O–H and loses L as HL", "what_changes": "the ligand L", "here": "Cl"}, {"series": "on hydroxylated monoclinic HfO₂(-111), with 2.3 terminal OH and 2.3 bridging OH per nm²: a precursor of Si binds at O–H and loses Cl as HCl", "what_changes": "the rest of the precursor", "here": "SiH₃Cl"}], "method": {"slab": "The slab was cut from the bulk crystal, with 3 trilayers, of which the lowest is held. Water was split on it, at places that were sought with the learned potential PET-MAD and ranked in r²SCAN+rVV10. Its back has the same ending, which is held too. The cell has r²SCAN+rVV10's own lattice constants. A terminal OH can lean over to bridge two Hf at almost no change of energy, so an adsorbate can move it. On the like face of ZrO₂ every OH is bridging. For this record DFT relaxed all but the 45 held atoms of the slab's 126 (Hf₃₆H₁₂O₇₈), in a periodic cell of 11.87 by 12.09 Å at 114° (1.31 nm²) that is 27.5 Å high. Any DFT that went into making the slab beforehand, as for its lattice constants, was done in our DFT code, another plane-wave PAW code.", "dft": "Plane-wave PAW DFT in VASP 6.6.1, with a cutoff of 500 eV, the Γ point alone, Gaussian smearing of 0.01 eV and a dipole correction. Each gas is one molecule in a box, at the same cutoff. The PAW datasets are VASP's Cl_h, H_GW, Hf_sv_GW, O_GW_new and Si, whose projectors are applied in real space on slabs. Structures were converged on r²SCAN+rVV10's own forces, to 0.03 eV/Å unless a doubt says otherwise, by our optimiser, in which a learned potential only chooses the next point. Each energy is then a single point from a fresh start, with its total moment held at a whole number. Where a closed shell on a slab had orbitals that polarise easily, or a narrow gap, a start with opposed moments was tried too, and a triplet if that won, if the gap was narrow or, in r²SCAN+rVV10, if one atom had filled and empty levels close together. A molecule with a small gap was tried at other total moments. Other methods began from r²SCAN+rVV10's moments, and on a slab kept an open shell's total. The lowest state is given, and that search can miss a lower one. The values in HSE06-D3(BJ), rev-vdW-DF2 and RPBE are such single points on r²SCAN+rVV10's structures, and not those methods' own minima or saddles. RPBE has no dispersion term, so can put a state that dispersion binds, as it does a large adsorbed molecule, far too high. Short launches in RPBE start each run, seed its spins, and print the charges of r²SCAN+rVV10's orbitals, which they then hold still. Their energies and forces, of which VASP can warn, aren't used.", "search": "Paths were searched with the potential PET-MAD (PET-MAD-S 1.6, learned from r²SCAN without spin), with D3(BJ) added. From 8 choices of reacting atoms it relaxed 224 poses with the bonds half made, tried to climb from 36 of them to saddles, and drove the bonds from 20 other starts, and found 17 paths, repeats included. The choices were of these sorts: at an OH bonded to one Hf, with that group's own hydrogen; at an OH bonded to two Hf, with that group's own hydrogen; at an OH bonded to two Hf, with the proton of a neighbour, an OH bonded to one Hf; at an OH bonded to one Hf, with the proton of a neighbour, an OH bonded to two Hf; at an O atom bonded to three Hf, with the proton of a neighbour, an OH bonded to two Hf; at an O atom bonded to three Hf, with the proton of a neighbour, an OH bonded to one Hf. A second learned potential made 175 further searches for saddles and relaxed 200 poses of the adsorbed gas. 8 of the lowest paths were then tried in DFT. Each saddle has a negative curvature in DFT, and was followed down on both sides. A lower path, or another reaction altogether, may exist. Any barrier between the gas and the path's start wasn't searched for in DFT.", "zero_point_terms": "They are harmonic, from the vibrations of 12 atoms at and around the reacting bonds, with all the others held. Each is for r²SCAN+rVV10's own states, and needn't suit a method whose value is between others. DFT's are from central differences of 0.03 Å, which soften the turning of an X–H, so that a free H₂'s or HF's reads up to about 200i cm⁻¹. "}, "known_errors": ["This sort of step missed our check against measurements. Against 4 measured apparent activation energies, of silanes with silica's OH and of water with Al–CH₃, with zero-point terms added, r²SCAN+rVV10 was off by 0.27 eV on average (31% of their mean size), and too low in 2. On the same structures the error was 0.26 eV (30%) in HSE06-D3(BJ), 0.28 eV (33%) in rev-vdW-DF2, 0.48 eV (56%) in RPBE. Of 5 differences over 0.3 eV between those cases, r²SCAN+rVV10 had the right sign in 3, and was off by 0.45 eV (55%) on average. One reference was measured in supercritical CO₂, and one is our slope through two measured rates. No barrier of a metal precursor, or on a nitride, was checked. As a rough test of energies, one molecule's ligand exchanges in r²SCAN+rVV10 released this share of a whole cycle's measured heat, which includes the film's condensation: 72% for Al₂O₃. These checks, and any counts of repeated searches, are from calculations in our DFT code, another code. On our DFT code's structures for 81 cases, VASP's barriers and energies differed from that code's by a mean 0.016 eV in r²SCAN+rVV10 (1.4% of their mean size), by 0.009 eV or less in HSE06-D3(BJ) and RPBE (under 1%), and by 0.031 eV in rev-vdW-DF2 (3%). In the 38 quickest of 64 cases that were repeated whole, r²SCAN+rVV10's values differed by a median 0.013 eV (1%). But three of those searches ended with another path or site, and had values up to fourfold, or 1.5 eV, apart.", "In 97 random steps of this kind, searched with one potential, a second search with twice the tries found a path more than 0.1 eV lower, or one with no barrier, in 16, where barriers averaged 0.9 eV. Three slower ones hadn't ended, and neither search can find a mechanism that wasn't among its routes.", "In our DFT code, a finer k-mesh moved barriers and reaction energies by under 0.01 eV on average (under 1%), and by 0.17 eV at most.", "Energies are electronic ones, extrapolated to no smearing, with no zero-point, thermal or entropy terms and no spin–orbit coupling. They hold for this slab and coverage, and the slab's size wasn't varied for this case."], "doubts": ["Some of these results are doubtful; see the notes after them."], "reacting_bonds": {"site_and_mechanism": "at an OH bonded to two Hf, with the proton of a neighbour, an OH bonded to one Hf", "bonds_to_form": ["H124–Cl131", "Si127–O115"], "bonds_to_break": ["O121–H124", "Si127–Cl131"]}, "outcome": "Three saddles were found on the path. The path's largest rise is from intermediate 1 to the products apart.", "values": [{"quantity": "barrier", "definition": "The energy of saddle 1 less that of the adsorbed complex. It's the path's largest rise from a minimum to a later saddle. The path itself starts 1.49 eV above the latter, and no barrier between those two was calculated. In RPBE, another of the path's saddles or minima gives a larger value, which is the one given.", "eV": null}, {"quantity": "saddle's energy from the gas", "definition": "The energy of saddle 1 less that of the reactants apart. It's negative where the saddle lies below the gas's level.", "eV": null}, {"quantity": "reverse barrier", "definition": "The energy of saddle 1 less that of intermediate 1. It's the largest such rise on the way back from the path's end.", "eV": null}, {"quantity": "largest rise", "definition": "Each method's own largest rise from one state to a later one, between the reactants and the products, among the states that it calculated. In r²SCAN+rVV10 it's from intermediate 1 to the products apart.", "eV": {"r²SCAN+rVV10": 1.71, "HSE06-D3(BJ)": 1.81, "RPBE": 1.03}, "zero_point_term_to_add_eV": {"r²SCAN+rVV10": -0.14}}, {"quantity": "adsorption energy", "definition": "The energy of the adsorbed complex less that of the reactants apart. It's negative where the gas binds. Places near the reacting sites were searched, and DFT also began from the lowest pose of a separate search over the whole face. In that state Si127–Cl131 is already 26% longer than in the gas, so the molecule is partly split, and a whole one may bind far less.", "eV": {"r²SCAN+rVV10": -1.47, "HSE06-D3(BJ)": -1.63, "rev-vdW-DF2": -1.19, "RPBE": -0.07}, "agreement": "The slab's 3 methods with dispersion agree on the sign, and span 0.44 eV, or 30% of r²SCAN+rVV10's value. RPBE, without dispersion, has the same sign as r²SCAN+rVV10.", "zero_point_term_to_add_eV": {"r²SCAN+rVV10": 0.09}}, {"quantity": "reaction energy", "definition": "The energy of the products apart less that of the reactants apart. It's negative where the step releases energy. The surface after was relaxed from this path's end, and may not be in its lowest form.", "eV": {"r²SCAN+rVV10": -0.18, "HSE06-D3(BJ)": -0.17, "rev-vdW-DF2": -0.14, "RPBE": 0.25}, "agreement": "The slab's 3 methods with dispersion agree on the sign, and span 0.04 eV, or 22% of r²SCAN+rVV10's value. RPBE, without dispersion, has the opposite sign to r²SCAN+rVV10.", "zero_point_term_to_add_eV": {"r²SCAN+rVV10": -0.09}}, {"quantity": "reaction energy to the lowest product found", "definition": "The same equation's energy, to the lowest product of a separate search over sites and conformers, which a learned potential proposed and DFT relaxed. No path to that product was calculated. This case's series take this value. Its route or site, before it relaxed: at an O atom bonded to three Hf, with the proton of a neighbour, an OH bonded to one Hf. In it O109 is bonded to Si127, Hf100, Hf107 and Hf97; O121 is bonded to Si127 and Hf97; Si127 is bonded to H129, H130, O121, O109, H128 and Hf97. It's the lower of the two in r²SCAN+rVV10, but in RPBE the product of the plain reaction energy lies lower.", "eV": {"r²SCAN+rVV10": -0.44, "HSE06-D3(BJ)": -0.6, "rev-vdW-DF2": -0.21, "RPBE": 0.44}, "agreement": "The slab's 3 methods with dispersion agree on the sign, and span 0.39 eV, or 89% of r²SCAN+rVV10's value. RPBE, without dispersion, has the opposite sign to r²SCAN+rVV10."}, {"quantity": "reaction energy before anything leaves", "definition": "The energy of the path's end less that of the reactants apart.", "eV": {"r²SCAN+rVV10": -0.83, "HSE06-D3(BJ)": -0.81, "rev-vdW-DF2": -0.72, "RPBE": 0.21}, "agreement": "The slab's 3 methods with dispersion agree on the sign, and span 0.11 eV, or 13% of r²SCAN+rVV10's value. RPBE, without dispersion, has the opposite sign to r²SCAN+rVV10.", "zero_point_term_to_add_eV": {"r²SCAN+rVV10": -0.03}}, {"quantity": "desorption energy of what leaves", "definition": "The energy of the products apart less that of the path's end. It includes the surface's relaxation afterwards, and no barrier to it was searched for.", "eV": {"r²SCAN+rVV10": 0.65, "HSE06-D3(BJ)": 0.64, "rev-vdW-DF2": 0.58, "RPBE": 0.03}, "agreement": "The slab's 3 methods with dispersion agree on the sign, and span 0.07 eV, or 11% of r²SCAN+rVV10's value.", "zero_point_term_to_add_eV": {"r²SCAN+rVV10": -0.06}}], "notes": ["Where two minima follow each other on the path, the saddle between them wasn't located. They can differ in conformation or in bonding.", "DFT's first path began with a bond already parted or formed, and the way there raised its top to +0.04 eV from the reactants apart in r²SCAN+rVV10. It then tried the proposed paths that start whole and whose saddles lay below that. That gave a path whose saddles and end reach -0.43 eV, and whose last energy, with any further reactions, is -0.35 eV. It was less sound or not clearly better, so this record gives the first. The first's last energy is -0.18 eV.", "No rate is given, since the barrier or the vibrations that were calculated don't support one.", "HSE06-D3(BJ)'s exact exchange is on VASP's coarser grid (PRECFOCK = Fast). "], "states": {"about": "All of these are r²SCAN+rVV10's, unless a key names another method. An atom's number is its place in the cell, and a bonded neighbour is any atom within about 1.3 times the sum of the covalent radii, which at a saddle can be a mere contact. Energies count from the surface before the step, with any arriving gas far away. An imaginary wavenumber is from DFT's curvature along a direction that the optimiser's model gave, so its size is roughly a lower limit. Stiff vibrations are the harmonic ones above 1300 cm⁻¹, of the atoms around the reacting bonds alone. A slab's gap and edges are those of the whole thin slab at its k-points, surface states and underside included, so they aren't the material's own. Where a molecule has no bound empty level, its LUMO is a state of its box. The dipole is the whole cell's, and is positive where its positive end is on top. Bader's charges are from VASP's smooth valence density, in basins that critic2 found, and in tests lay up to 0.23 e from those of our DFT code (about 6% of Si's, and 10% of H's). ", "in_order": [{"state": "the surface before the step", "is": "a minimum", "lengths_Å": {"O121–H124": 0.96}, "stiff_vibrations_per_cm": [3113, 3812], "bonded_neighbours_Å": {"O115": "H118 1.00, Hf108 2.12, Hf92 2.16", "O121": "H124 0.96, Hf97 2.04", "H124": "O121 0.96"}, "bader_charges_e": {"O115": -1.34, "O121": -1.29, "H124": 0.61}, "gap_eV": {"r²SCAN+rVV10": 4.84, "HSE06-D3(BJ)": 5.93}, "band_edges_from_the_vacuum_eV": {"r²SCAN+rVV10": {"highest_filled": -7.02, "lowest_empty": -2.18}, "HSE06-D3(BJ)": {"highest_filled": -7.75, "lowest_empty": -1.82}}, "dipole_e_Å": 0.01}, {"state": "the arriving gas", "is": "a molecule of SiH₃Cl", "lengths_Å": {"Si127–Cl131": 2.05}, "stiff_vibrations_per_cm": [2242, 2255, 2255], "bonded_neighbours_Å": {"Si127": "H128 1.48, H130 1.48, H129 1.48, Cl131 2.05", "Cl131": "Si127 2.05"}, "bader_charges_e": {"Si127": 2.67, "Cl131": -0.77}, "homo_lumo_gap_eV": {"r²SCAN+rVV10": 7.32, "HSE06-D3(BJ)": 7.89}}, {"state": "the adsorbed complex", "is": "a minimum off the path, the lowest that was found with the gas whole, which may lie at another site", "energy_eV": -1.47, "lengths_Å": {"Si127–Cl131": 2.59, "Si127–O110": 1.69, "Cl131–Hf108": 2.55}, "stiff_vibrations_per_cm": [1913, 2238, 2317, 3196, 3817], "bonded_neighbours_Å": {"Hf108": "O95 2.00, O82 2.10, O87 2.13, O115 2.14, O113 2.18, O110 2.40, Cl131 2.55", "O110": "Si127 1.69, Hf102 2.24, Hf108 2.40, Hf99 2.48", "Si127": "H130 1.46, H128 1.48, H129 1.55, O110 1.69, Cl131 2.59", "Cl131": "Hf108 2.55, Si127 2.59"}, "bader_charges_e": {"Hf108": 2.63, "O110": -1.52, "Si127": 2.76, "Cl131": -0.7, "sum over the atoms from the gas": 0.13}, "gap_eV": {"r²SCAN+rVV10": 4.83, "HSE06-D3(BJ)": 5.81}, "dipole_e_Å": -0.13, "other_bonds_since_the_reactants": "Hf102–H129, Hf108–Cl131 and O110–Si127 formed"}, {"state": "the path's start", "is": "a minimum", "energy_eV": 0.02, "lengths_Å": {"H124–Cl131": 2.53, "Si127–O115": 2.94, "O121–H124": 0.97, "Si127–Cl131": 2.11}, "other_bonds_since_the_reactants": "Hf97–Cl131, Hf107–O121 and H118–O121 formed, and Hf97–O121 and O115–H118 parted"}, {"state": "saddle 1", "is": "a saddle", "energy_eV": 0.04, "lengths_Å": {"H124–Cl131": 2.59, "Si127–O115": 2.53, "O121–H124": 0.97, "Si127–Cl131": 2.13}, "angles_deg": {"O121–H124–Cl131": 140, "Si127–Cl131–H124": 121, "Cl131–Si127–O115": 85}, "stiff_vibrations_per_cm": [1554, 2178, 2260, 2306, 3662, 3759], "bonded_neighbours_Å": {"O115": "Hf108 2.01, Hf92 2.02", "O121": "H118 0.97, H124 0.97, Hf107 2.28", "H124": "O121 0.97", "Si127": "H130 1.47, H129 1.47, H128 1.49, Cl131 2.13", "Cl131": "Si127 2.13, Hf97 2.96"}, "bader_charges_e": {"O115": -1.26, "O121": -1.31, "H124": 0.69, "Si127": 2.66, "Cl131": -0.77}, "gap_eV": {"r²SCAN+rVV10": 4.69, "HSE06-D3(BJ)": 5.78}, "dipole_e_Å": 0.22, "other_bonds_since_the_reactants": "Hf97–Cl131, Hf107–O121 and H118–O121 formed, and Hf97–O121 and O115–H118 parted"}, {"state": "intermediate 1", "is": "a minimum", "energy_eV": -1.89, "lengths_Å": {"H124–Cl131": 2.1, "Si127–O115": 1.64, "O121–H124": 0.99, "Si127–Cl131": 3.72}, "stiff_vibrations_per_cm": [1595, 2112, 2209, 2263, 3286, 3713], "bonded_neighbours_Å": {"O115": "Si127 1.64, Hf92 2.16, Hf108 2.18", "O121": "H118 0.97, H124 0.99, Hf107 2.24", "H124": "O121 0.99", "Si127": "H128 1.47, H130 1.48, H129 1.50, O115 1.64", "Cl131": "Hf97 2.53"}, "bader_charges_e": {"O115": -1.51, "O121": -1.33, "H124": 0.69, "Si127": 2.77, "Cl131": -0.72}, "gap_eV": {"r²SCAN+rVV10": 4.75, "HSE06-D3(BJ)": 5.76}, "dipole_e_Å": -0.01, "other_bonds_since_the_reactants": "Hf97–Cl131, Hf107–O121 and H118–O121 formed, and Hf97–O121 and O115–H118 parted"}, {"state": "saddle 2", "is": "a saddle", "energy_eV": -0.7, "lengths_Å": {"H124–Cl131": 1.81, "Si127–O115": 1.69, "O121–H124": 1.05, "Si127–Cl131": 2.81}, "angles_deg": {"O121–H124–Cl131": 176, "Si127–Cl131–H124": 104, "Cl131–Si127–O115": 156}, "stiff_vibrations_per_cm": [1549, 2130, 2222, 2289, 2315, 3802], "bonded_neighbours_Å": {"O115": "Si127 1.69, Hf108 2.14, Hf92 2.19", "O121": "H118 0.96, H124 1.05, Hf107 2.18", "H124": "O121 1.05", "Si127": "H130 1.46, H129 1.48, H128 1.50, O115 1.69", "Cl131": "none"}, "bader_charges_e": {"O115": -1.49, "O121": -1.31, "H124": 0.65, "Si127": 2.75, "Cl131": -0.73}, "gap_eV": {"r²SCAN+rVV10": 3.78, "HSE06-D3(BJ)": 4.7}, "dipole_e_Å": -0.48, "other_bonds_since_the_reactants": "Hf97–H128, Hf107–O121 and H118–O121 formed, and Hf97–O121 and O115–H118 parted"}, {"state": "intermediate 2", "is": "a minimum", "energy_eV": -1.47, "lengths_Å": {"H124–Cl131": 2.24, "Si127–O115": 1.64, "O121–H124": 0.99, "Si127–Cl131": 3.67}, "other_bonds_since_the_reactants": "Hf100–Cl131, Hf107–O121 and H118–O121 formed, and Hf97–O121 and O115–H118 parted"}, {"state": "intermediate 3", "is": "a minimum", "energy_eV": -1.39, "lengths_Å": {"H124–Cl131": 2.26, "Si127–O115": 1.64, "O121–H124": 0.99, "Si127–Cl131": 4.68}, "other_bonds_since_the_reactants": "Hf100–Cl131, Hf107–O121 and H118–O121 formed, and Hf97–O121 and O115–H118 parted"}, {"state": "saddle 3", "is": "a saddle", "energy_eV": -0.76, "lengths_Å": {"H124–Cl131": 1.29, "Si127–O115": 1.64, "O121–H124": 2.72, "Si127–Cl131": 4.71}, "angles_deg": {"O121–H124–Cl131": 138, "Si127–Cl131–H124": 108, "Cl131–Si127–O115": 81}, "imaginary_wavenumber_per_cm": 236, "stiff_vibrations_per_cm": [2162, 2215, 2230, 2806, 3745], "bonded_neighbours_Å": {"O115": "Si127 1.64, Hf92 2.17, Hf108 2.18", "O121": "H118 0.97, Hf97 2.21, Hf107 2.29", "H124": "Cl131 1.29", "Si127": "H128 1.48, H130 1.48, H129 1.49, O115 1.64", "Cl131": "H124 1.29, Hf100 2.88"}, "bader_charges_e": {"O115": -1.51, "O121": -1.3, "H124": 0.37, "Si127": 2.77, "Cl131": -0.34}, "gap_eV": {"r²SCAN+rVV10": 4.7, "HSE06-D3(BJ)": 5.77}, "dipole_e_Å": 0.17, "other_bonds_since_the_reactants": "Hf100–Cl131, Hf107–O121 and H118–O121 formed, and O115–H118 parted"}, {"state": "the path's end", "is": "a minimum", "energy_eV": -0.83, "lengths_Å": {"H124–Cl131": 1.32, "Si127–O115": 1.64, "O121–H124": 3.37, "Si127–Cl131": 5.2}, "stiff_vibrations_per_cm": [2156, 2214, 2226, 2369, 3752], "bonded_neighbours_Å": {"O115": "Si127 1.64, Hf92 2.17, Hf108 2.18", "O121": "H118 0.96, Hf97 2.19, Hf107 2.27", "H124": "Cl131 1.32", "Si127": "H128 1.48, H130 1.48, H129 1.49, O115 1.64", "Cl131": "H124 1.32, Hf100 2.92"}, "bader_charges_e": {"O115": -1.51, "O121": -1.29, "H124": 0.42, "Si127": 2.77, "Cl131": -0.42}, "gap_eV": {"r²SCAN+rVV10": 4.69, "HSE06-D3(BJ)": 5.76}, "dipole_e_Å": 0.11, "other_bonds_since_the_reactants": "Hf100–Cl131, Hf107–O121 and H118–O121 formed, and O115–H118 parted"}, {"state": "the surface after the step", "is": "a minimum", "lengths_Å": {"Si127–O115": 1.64}, "stiff_vibrations_per_cm": [2157, 2212, 2225, 3750], "bonded_neighbours_Å": {"O115": "Si127 1.64, Hf92 2.17, Hf108 2.18", "O121": "H118 0.96, Hf97 2.19, Hf107 2.29", "Si127": "H128 1.48, H130 1.48, H129 1.49, O115 1.64"}, "bader_charges_e": {"O115": -1.51, "O121": -1.3, "Si127": 2.77}, "gap_eV": {"r²SCAN+rVV10": 4.71, "HSE06-D3(BJ)": 5.78}, "band_edges_from_the_vacuum_eV": {"r²SCAN+rVV10": {"highest_filled": -6.84, "lowest_empty": -2.14}, "HSE06-D3(BJ)": {"highest_filled": -7.55, "lowest_empty": -1.77}}, "dipole_e_Å": 0.11, "other_bonds_since_the_reactants": "Hf107–O121 and H118–O121 formed, and O115–H118 parted"}, {"state": "the leaving gas", "is": "a molecule of HCl", "lengths_Å": {"H124–Cl131": 1.28}, "stiff_vibrations_per_cm": [2974], "bonded_neighbours_Å": {"H124": "Cl131 1.28", "Cl131": "H124 1.28"}, "bader_charges_e": {"H124": 0.29, "Cl131": -0.29}, "homo_lumo_gap_eV": {"r²SCAN+rVV10": 7.8, "HSE06-D3(BJ)": 8.31}}]}, "structures": {"about": "Positions in Å of the reacting groups and the atoms that hold them, with the vacuum along +z. The slab is periodic in its plane, so two bonded atoms may be printed a cell apart. The minima and saddles are r²SCAN+rVV10's.", "the path's start": "Hf92 7.66 5.41 14.59; Hf97 8.26 9.32 14.62; Hf100 10.74 6.87 14.80; Hf107 11.26 10.84 15.13; Hf108 5.07 7.12 15.10; O115 6.65 6.35 16.04; H118 10.04 11.70 17.36; O121 10.62 10.92 17.32; H124 10.11 10.14 17.59; Si127 7.91 7.31 18.51; H128 8.53 7.62 19.82; H129 6.55 6.79 18.71; H130 8.82 6.50 17.69; Cl131 7.75 9.23 17.64", "saddle 1": "Hf92 7.67 5.40 14.58; Hf97 8.26 9.31 14.62; Hf100 10.74 6.87 14.80; Hf107 11.26 10.84 15.13; Hf108 5.06 7.12 15.08; O115 6.66 6.37 16.04; H118 9.96 11.60 17.42; O121 10.57 10.86 17.30; H124 10.14 10.04 17.58; Si127 7.47 6.99 18.35; H128 7.92 7.33 19.73; H129 6.03 6.71 18.46; H130 8.41 5.99 17.82; Cl131 7.80 8.93 17.52", "saddle 2": "Hf92 7.72 5.34 14.47; Hf97 8.28 9.30 14.62; Hf100 10.74 6.88 14.82; Hf107 11.23 10.86 15.16; Hf108 5.00 7.15 15.05; O115 6.68 6.36 16.10; H118 10.06 11.39 17.68; O121 10.26 10.64 17.10; H124 10.18 9.74 17.63; Si127 7.60 7.13 17.30; H128 8.31 8.15 16.46; H129 6.67 7.89 18.17; H130 8.29 6.02 17.95; Cl131 9.92 8.17 18.49", "saddle 3": "Hf92 7.76 5.35 14.47; Hf97 8.35 9.39 14.74; Hf100 10.75 6.83 14.84; Hf107 11.15 10.86 15.15; Hf108 5.01 7.18 15.05; O115 6.67 6.26 16.12; H118 8.89 11.14 16.89; O121 9.32 10.39 16.45; H124 11.06 8.48 17.29; Si127 6.53 5.84 17.70; H128 7.71 6.30 18.46; H129 5.32 6.54 18.22; H130 6.36 4.38 17.87; Cl131 11.02 7.25 17.68", "the path's end": "Hf92 7.76 5.35 14.48; Hf97 8.34 9.39 14.73; Hf100 10.75 6.84 14.84; Hf107 11.13 10.85 15.14; Hf108 5.01 7.18 15.05; O115 6.66 6.25 16.12; H118 8.88 11.12 16.88; O121 9.30 10.39 16.42; H124 12.04 8.55 17.12; Si127 6.47 5.83 17.70; H128 7.65 6.24 18.50; H129 5.26 6.55 18.19; H130 6.25 4.37 17.86; Cl131 11.38 7.51 17.62"}, "notes_on_the_results": {"doubts": ["The path's start lies 1.49 eV above the adsorbed complex. No path up to it was converged, so a higher saddle may lie there. Or a much easier way may start from that complex.", "By the path's start, O115–H118 parted too. The equation doesn't show that, and the energies include it."]}, "run_times": ["search for the step's paths with the learned potential PET-MAD and D3(BJ) (131 atoms): 6,164 s on 16 vCPUs (Intel Xeon).", "first guesses at the step's saddles with the learned potential PET-MAD and D3(BJ) (131 atoms): 477 s on 16 vCPUs (Intel Xeon).", "searches for saddles and their ends with a learned potential, and not DFT, 3 runs (131 atoms): 30 to 506 s each on one shared H100.", "turning groups about their bonds, with no energies: 3 s on 4 vCPUs (Intel Xeon).", "relaxations with a learned potential, and not DFT, 2 runs (129 to 131 atoms): 30 to 52 s each on one shared H100.", "checks of the proposed structures with the learned potential PET-MAD and D3(BJ), 2 runs (131 atoms): 41 to 175 s each on 8 vCPUs (AMD EPYC).", "r²SCAN+rVV10 relaxation in VASP, with the learned potential PET-MAD choosing the steps (126 atoms): 1,140 s on 16 vCPUs (Intel Xeon).", "r²SCAN+rVV10 single point in VASP, after a rough start in RPBE, 24 runs (126 to 131 atoms): 333 to 1,105 s each on 32 vCPUs (AMD EPYC, Intel Xeon).", "r²SCAN+rVV10 relaxation of a molecule in VASP, with the learned potential PET-MAD choosing the steps, 3 runs (2 to 5 atoms): 41 to 135 s each on 8 vCPUs (AMD EPYC, Intel Xeon).", "r²SCAN+rVV10 single point of a molecule in VASP, after a rough start in RPBE, 3 runs (2 to 5 atoms): 88 to 96 s each on 8 vCPUs (AMD EPYC, Intel Xeon).", "r²SCAN+rVV10 search for saddles and their ends in VASP, with the learned potential PET-MAD choosing the steps, 4 runs (131 atoms): 8,135 to 41,892 s each on 32 vCPUs (AMD EPYC, Intel Xeon).", "r²SCAN+rVV10 relaxation in VASP, with the learned potential PET-MAD choosing the steps, 11 runs (129 to 131 atoms): 570 to 1,073 s each on 32 vCPUs (AMD EPYC, Intel Xeon).", "search for the lowest product with the learned potential PET-MAD and D3(BJ) (131 atoms): 378 s on 16 vCPUs (Intel Xeon).", "relaxations with the learned potential PET-MAD and D3(BJ) (129 atoms): 147 s on 16 vCPUs (AMD EPYC).", "rev-vdW-DF2 single point in VASP, after a rough start in RPBE, 12 runs (126 to 131 atoms): 292 to 1,459 s each on 16 vCPUs (AMD EPYC, Intel Xeon).", "RPBE single point in VASP, after a rough start in RPBE, 12 runs (126 to 131 atoms): 210 to 860 s each on 16 vCPUs (AMD EPYC, Intel Xeon).", "HSE06-D3(BJ) single point in VASP, after a rough start in RPBE, 12 runs (126 to 131 atoms): 1,397 to 4,457 s each on 32 vCPUs (AMD EPYC, Intel Xeon).", "rev-vdW-DF2 single point of a molecule in VASP, after a rough start in RPBE, 3 runs (2 to 5 atoms): 32 to 44 s each on 8 vCPUs (AMD EPYC).", "RPBE single point of a molecule in VASP, after a rough start in RPBE, 3 runs (2 to 5 atoms): 17 to 28 s each on 8 vCPUs (AMD EPYC).", "HSE06-D3(BJ) single point of a molecule in VASP, after a rough start in RPBE, 3 runs (2 to 5 atoms): 24 to 38 s each on 8 vCPUs (AMD EPYC).", "r²SCAN+rVV10 force constants by finite differences in VASP, 13 runs (126 to 131 atoms): 3,123 to 11,878 s each on 32 vCPUs (AMD EPYC, Intel Xeon).", "r²SCAN+rVV10 force constants by finite differences in VASP, 3 runs (2 to 5 atoms): 245 to 705 s each on 8 vCPUs (AMD EPYC)."]}